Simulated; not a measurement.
{"material": "amorphous Hf₄₉Y₄₀La₁₁ oxide", "family": "amorphous high-κ oxides", "design": {"base": "Hf", "second": "Y", "second_percent": 40, "third": "La", "third_percent": 11, "fourth": null, "fourth_percent": 0, "nitrogen": 0}, "nominal_atomic_percent": {"Hf": 17.85, "La": 4.01, "O": 63.57, "Y": 14.57}, "method": "One cell of this glass, which learned potentials quenched from the melt and DFT then relaxed. One cell's values scatter about the glass's. Springs kept the hot anions from pairing. So fast a quench leaves more disorder than a real glass has, and the composition may really crystallise or unmix. VASP then calculated the cells in r²SCAN+rVV10 at one k-point, without spin. A cell counts as relaxed if no force is over 0.15 eV/Å. A learned potential proposes how the ions follow a strain or a field, and directions in which it slides are pinned. That can leave one cell's modulus a fifth too high. The moduli are Voigt's averages, an upper bound. Neighbours are counted within 1.32 times the cation's usual distance to its three nearest anions, and their means are over the cations. The mean bond length averages each kind of bond's median. The formation energy is from the elements' crystals and molecules, whose runs had their own cutoff and k-meshes, with no correction. The electrons' responses are plain r²SCAN's. The spectrum is of independent electrons on a finer mesh, with the empty bands raised by HSE06's shift. Tauc's line is fitted where α is 30,000 to 200,000 per cm, and no gap is given where it ends well below the cells' lowest transitions. The index is at 633 nm, from ε∞ in a finite field, with that spectrum's dispersion.", "check_against_measurements": {"summary": "Against measurements on dense films and bulk glasses of oxides and oxynitrides, this method's mean error, and its root-mean-square error in a change, were: density 1% low and 5% (45 cases); Young's modulus 18% low and 21% (29 cases); index 1% high and 3% (34 cases); dielectric constant κ 3% low and 37% (76 cases); Tauc gap 13% low and 23% (31 cases, and 1 with no value). Over amorphous materials of all sorts, they were 1% high and 2% for 50 bond lengths, and 1% high and 13% for 53 coordination numbers. No formation energy or thermal conductivity was compared.", "properties": {"density": {"bar": "met", "least_change_taken_as_resolved": "12%"}, "Young's modulus": {"bar": "missed, with an error in a change of 21% (23% among films), against a bar of 11% and 64% for predicting no change", "least_change_taken_as_resolved": "26%"}, "refractive index": {"bar": "missed, with an error in a change of 4.1% among films, against a bar of 3.5% and 19% for predicting no change", "least_change_taken_as_resolved": "7%"}, "dielectric constant κ": {"bar": "missed, with an error in a change of 37% (45% among films), against a bar of 15% and 90% for predicting no change", "least_change_taken_as_resolved": "57%"}, "Tauc gap": {"bar": "missed, with an error in a change of 23%, against a bar of 9% and 39% for predicting no change", "least_change_taken_as_resolved": "26%"}, "mean bond length": {"bar": "missed, with an error in a change of 2.7% among films, against a bar of 2% and 22% for predicting no change", "least_change_taken_as_resolved": "4%"}, "mean coordination number": {"bar": "missed, with an error in a change of 13% (15% among films), against a bar of 10% and 69% for predicting no change", "least_change_taken_as_resolved": "17%"}}}, "atoms_in_the_cell": {"Hf": 18, "La": 3, "O": 63, "Y": 15}, "density_g_per_cm3": 7.223, "youngs_modulus_gpa": 104.868, "mean_coordination": 6.278, "mean_bond_length_angstrom": 2.214, "formation_energy_ev_per_atom": -3.77, "bulk_modulus_gpa": 95.681, "shear_modulus_gpa": 39.803, "failures": [], "structure_from_the_learned_potential": {"cubic_cell_side_angstrom": 11.139, "positions_angstrom": {"Hf": [[3.984, 4.444, 6.726], [3.454, 7.388, 8.138], [2.771, 0.611, 3.148], [6.648, 7.944, 9.492], [6.944, 6.347, 0.927], [9.389, 8.663, 7.811], [9.635, 4.34, 6.28], [8.631, 8.355, 3.044], [6.936, 2.875, 7.591], [9.522, 4.901, 3.064], [8.963, 5.369, 9.252], [4.692, 1.72, 0.986], [7.633, 10.26, 5.222], [4.745, 5.096, 10.085], [10.207, 2.273, 9.851], [1.085, 7.195, 10.16], [9.681, 8.665, 0.01], [3.984, 1.898, 9.028]], "La": [[10.458, 1.204, 2.595], [0.205, 9.859, 4.641], [4.148, 9.388, 0.155]], "O": [[3.484, 3.395, 4.967], [5.188, 5.373, 1.005], [3.022, 2.405, 2.052], [3.036, 0.448, 7.909], [3.917, 3.266, 10.779], [5.287, 3.697, 8.588], [3.22, 5.292, 8.79], [1.218, 7.883, 4.229], [8.323, 9.381, 9.687], [8.032, 4.881, 1.677], [1.476, 6.906, 8.139], [9.036, 8.568, 4.968], [1.249, 1.733, 4.022], [3.871, 0.609, 10.558], [10.762, 8.745, 9.385], [10.893, 5.743, 9.828], [3.105, 8.95, 6.975], [9.359, 0.242, 4.639], [3.398, 0.118, 4.972], [8.561, 10.342, 7.158], [2.19, 6.036, 0.211], [6.437, 0.686, 5.502], [8.755, 2.717, 3.024], [0.383, 8.111, 0.665], [4.358, 0.02, 1.984], [5.673, 9.583, 8.84], [7.828, 7.378, 7.897], [3.685, 8.286, 2.15], [2.826, 3.018, 7.73], [5.652, 1.192, 8.114], [10.918, 0.685, 8.845], [9.401, 9.649, 1.707], [6.393, 8.31, 0.327], [2.49, 8.715, 9.707], [8.432, 2.613, 6.138], [1.275, 10.646, 2.59], [0.862, 3.111, 10.214], [5.211, 6.194, 4.37], [10.06, 6.101, 7.261], [8.321, 1.697, 8.625], [9.83, 6.802, 2.566], [5.899, 3.749, 5.966], [6.456, 1.382, 11.128], [7.032, 7.203, 2.75], [8.669, 6.976, 10.819], [7.092, 9.725, 3.373], [2.487, 5.189, 2.791], [2.156, 5.243, 6.214], [4.677, 7.234, 9.769], [4.879, 6.294, 7.101], [0.029, 3.835, 2.337], [8.727, 3.784, 10.398], [7.824, 4.719, 7.592], [6.043, 8.951, 5.71], [6.729, 5.754, 9.97], [0.668, 0.108, 6.38], [10.111, 3.699, 8.289], [5.867, 2.775, 2.433], [11.103, 8.823, 6.802], [10.786, 5.222, 4.755], [0.187, 3.04, 6.206], [9.576, 1.499, 0.467], [8.244, 4.92, 4.745]], "Y": [[5.313, 8.308, 3.638], [7.127, 0.104, 9.453], [4.522, 4.564, 3.169], [1.387, 3.955, 4.284], [1.327, 10.101, 8.211], [0.668, 6.853, 6.031], [2.153, 1.61, 6.141], [6.768, 6.183, 6.008], [9.897, 1.101, 6.867], [7.049, 2.493, 4.397], [1.796, 7.255, 2.266], [7.824, 2.81, 0.986], [1.099, 4.487, 8.322], [4.711, 10.485, 6.748], [1.823, 3.958, 0.859]]}}, "structure_relaxed_by_dft": {"cubic_cell_side_angstrom": 11.114, "positions_angstrom": {"Hf": [[3.991, 4.464, 6.696], [3.44, 7.376, 8.119], [2.764, 0.61, 3.134], [6.637, 7.926, 9.479], [6.933, 6.341, 0.947], [9.379, 8.618, 7.776], [9.603, 4.344, 6.274], [8.619, 8.307, 3.093], [6.915, 2.884, 7.576], [9.493, 4.858, 3.055], [8.929, 5.374, 9.235], [4.662, 1.724, 0.985], [7.62, 10.228, 5.234], [4.723, 5.106, 10.074], [10.158, 2.275, 9.809], [1.063, 7.174, 10.119], [9.656, 8.661, 0.032], [3.997, 1.902, 9.019]], "La": [[10.42, 1.175, 2.56], [0.283, 9.868, 4.638], [4.139, 9.374, 0.141]], "O": [[3.47, 3.375, 4.938], [5.18, 5.365, 1.016], [2.997, 2.406, 2.055], [3.043, 0.457, 7.895], [3.888, 3.265, 10.757], [5.31, 3.691, 8.616], [3.242, 5.276, 8.719], [1.198, 7.864, 4.199], [8.307, 9.348, 9.673], [8.016, 4.862, 1.666], [1.465, 6.868, 8.114], [8.974, 8.474, 5.042], [1.221, 1.697, 4.018], [3.833, 0.6, 10.542], [10.738, 8.71, 9.364], [10.856, 5.713, 9.819], [3.087, 8.925, 6.943], [9.349, 0.204, 4.636], [3.368, 0.084, 4.955], [8.533, 10.318, 7.167], [2.225, 6.01, 0.152], [6.421, 0.679, 5.496], [8.733, 2.702, 3.012], [0.382, 8.081, 0.665], [4.361, 0.024, 1.992], [5.652, 9.565, 8.816], [7.799, 7.355, 7.888], [3.68, 8.261, 2.136], [2.863, 3.02, 7.703], [5.654, 1.194, 8.086], [10.878, 0.664, 8.836], [9.402, 9.614, 1.759], [6.377, 8.307, 0.346], [2.485, 8.685, 9.667], [8.429, 2.614, 6.116], [1.293, 10.604, 2.537], [0.856, 3.091, 10.165], [5.166, 6.187, 4.378], [10.023, 6.126, 7.248], [8.32, 1.711, 8.597], [9.8, 6.77, 2.545], [5.876, 3.725, 5.962], [6.403, 1.415, 11.05], [7.014, 7.17, 2.786], [8.646, 6.971, 10.814], [7.092, 9.695, 3.38], [2.467, 5.18, 2.759], [2.179, 5.256, 6.167], [4.668, 7.227, 9.752], [4.902, 6.299, 7.099], [0.024, 3.803, 2.315], [8.687, 3.777, 10.364], [7.81, 4.721, 7.566], [6.043, 8.898, 5.717], [6.711, 5.758, 9.963], [0.676, 0.129, 6.391], [10.082, 3.714, 8.266], [5.848, 2.77, 2.419], [11.102, 8.816, 6.783], [10.749, 5.201, 4.738], [0.228, 3.068, 6.225], [9.521, 1.475, 0.443], [8.207, 4.899, 4.727]], "Y": [[5.284, 8.306, 3.63], [7.135, 0.101, 9.413], [4.502, 4.565, 3.15], [1.381, 3.941, 4.257], [1.32, 10.1, 8.212], [0.665, 6.84, 6.007], [2.166, 1.62, 6.128], [6.773, 6.244, 5.979], [9.872, 1.096, 6.842], [7.028, 2.5, 4.391], [1.792, 7.242, 2.244], [7.781, 2.801, 0.97], [1.108, 4.452, 8.288], [4.701, 10.457, 6.744], [1.806, 3.947, 0.832]]}}, "run_times": ["melt and quench on the learned potential PET-MAD-S 1.6 (with VASP's single points, to correct its pressure), 6 runs (96 to 99 atoms): 5,797 to 10,311 s each on 4 vCPUs (AMD EPYC).", "r²SCAN+rVV10 relaxation in VASP, 6 runs (96 to 99 atoms): 263 to 1,252 s each on 16 vCPUs (AMD EPYC, Intel Xeon).", "r²SCAN response to a field in VASP, 4 runs (96 to 99 atoms): 1,562 to 2,295 s each on 16 vCPUs (AMD EPYC, Intel Xeon).", "r²SCAN+rVV10 force constants in VASP, 4 runs (96 to 99 atoms): 520 to 931 s each on 16 vCPUs (AMD EPYC, Intel Xeon).", "r²SCAN+rVV10 elastic constants in VASP, 6 runs (96 to 99 atoms): 943 to 2,938 s each on 16 vCPUs (AMD EPYC, Intel Xeon).", "HSE06 levels in VASP, 4 runs (96 to 99 atoms): 229 to 458 s each on 16 vCPUs (AMD EPYC, Intel Xeon).", "r²SCAN optical spectrum in VASP, 4 runs (96 to 99 atoms): 640 to 1,844 s each on 16 vCPUs (AMD EPYC, Intel Xeon)."]}